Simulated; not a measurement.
{"formula": "KPt5Ge2", "space_group": "Immm", "property": "orbital make-up of the electronic states", "method": {"name": "r²SCAN, with Löwdin's projections of the states", "program": "our DFT code", "known_error": "In our tests on 61 crystals, our DFT code and VASP agreed within 0.05 eV on a centre and 1 point on a share nine times in ten, but another choice of orbitals often changes a share by 10 to 60% of itself, and typically moves a centre by 0.1 eV, or by 0.3 for an early metal's d and 0.7 for a metal's p."}, "notes": ["Our DFT code projects the states on free atoms' orbitals, made orthogonal by Löwdin's method, and our own script averages over energy, so counts and shares are approximate.", "A shell's centre is the mean energy of the middle 80% of its filled states, over all its element's atoms, and its marks are the means around their 10% and 90% points. Its count includes its share of the bonds, so a formally empty shell has one too.", "Energies are from the Fermi level, and states are counted down to −12 eV, or −17 for K 3p, Ge 4s and Ge 4p. A shell may have gaps between its marks, so its centre is a mean and needn't be a level. Weight in a distant band can pull a mark far out, and the centre too.", "Densities of states are of both spins, and are converged to about 5%, except beside narrow peaks and in dips. Those at the Fermi level are averaged over about 0.1 eV, so beside a steep edge they take in its tail.", "The empty d shell of K isn't projected on, though those of Ca, Sr and Ba are. So the other atoms' figures take in part of that weight, and can read up to about a fifth higher than they would beside one of those three.", "The rest of the states lies in shells that aren't named, such as most elements' outer s, or in no orbital, as between the atoms. Most metals' empty p shells aren't projected on, so their neighbours' counts and shares take in part of that weight.", "These states are calculated without spin–orbit coupling, which would split Pt 5d."], "values": {"filled_shells": {"K 3p": {"electrons_per_atom": 6.0, "centre_eV": -13.96, "lower_mark_eV": -14.1, "upper_mark_eV": -13.7}, "Pt 5d": {"electrons_per_atom": 9.0, "centre_eV": -3.41, "lower_mark_eV": -5.8, "upper_mark_eV": -1.5}, "Ge 4s": {"electrons_per_atom": 1.5, "centre_eV": -9.57, "lower_mark_eV": -11.4, "upper_mark_eV": -2.4}, "Ge 4p": {"electrons_per_atom": 2.7, "centre_eV": -4.78, "lower_mark_eV": -7.1, "upper_mark_eV": -1.2}}, "states_at_the_fermi_level_per_eV_per_atom": 0.38, "mean_states_per_eV_per_atom_in_ranges_from_the_fermi_level": {"−1.5 to 0 eV": 0.48, "−0.3 to 0 eV": 0.36, "0 to 0.3 eV": 0.32, "0 to 1.5 eV": 0.38}, "shares_at_the_fermi_level_percent": {"Pt 5d": 53, "Ge 4p": 28, "Ge 4s": 3, "the rest": 15}, "states_at_the_fermi_level_per_eV_per_atom_of_its_element": {"Pt 5d": 0.32, "Ge 4s": 0.048, "Ge 4p": 0.43}}, "structure": {"cell": {"a": 3.959, "b": 7.245, "c": 9.888}, "sites": [["K", "2a", 0, 0, 0], ["Pt", "2d", 0.5, 0, 0.5], ["Pt", "8l", 0, 0.1923, 0.3492], ["Ge", "4j", 0.5, 0, 0.2513]], "relaxed_in": "r²SCAN", "starting_structure": "a calculated one from the Open Quantum Materials Database"}, "ground_state": {"method": "r²SCAN", "program": "our DFT code", "energy_above_hull_meV_per_atom": 1, "magnetic_order": "none"}, "notes_on_the_results": {"notes": ["Within 1.5 eV of the Fermi level the density of states, per eV and atom and averaged over about 0.1 eV, is highest (1.11) at the lower end of that range. Within 1.5 eV of the Fermi level it is lowest (0.29) at +0.25 eV."]}, "run_times": {"this_property": ["Our DFT code, r²SCAN single point with density of states (8 atoms, 10×10×10 k-mesh, 19×19×19 k-mesh for the density of states): 71 s on 16 vCPUs (Intel Xeon)."]}}